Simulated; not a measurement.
{"material": "amorphous Zn₄₀Sn₃₉Mg₂₁ oxide", "family": "amorphous oxide semiconductors", "design": {"base": "Zn", "second": "Mg", "second_percent": 21, "third": "Sn", "third_percent": 39, "fourth": null, "fourth_percent": 0}, "nominal_atomic_percent": {"Mg": 8.79, "O": 58.16, "Sn": 16.32, "Zn": 16.74}, "method": "The learned potential PET-MAD-S 1.6 cooled 6 melts of about 102 atoms (starting temperature 3300 to 3800 K) at 72 to 220 K/ps, with its pressure corrected to DFT's, to 45% of their starting temperature, and then to 300 K in a few ps. r²SCAN+rVV10 then relaxed each glass's atoms and volume at 0 K. Springs kept the hot anions from pairing. So fast a quench leaves more disorder than a real glass has, and the composition may really crystallise or unmix. VASP then calculated the cells in r²SCAN+rVV10 at one k-point, without spin. A cell counts as relaxed if no force is over 0.15 eV/Å. A learned potential proposes how the ions follow a strain or a field, and directions in which it slides are pinned. That can leave one cell's modulus a fifth too high. The moduli are Voigt's averages, an upper bound. Neighbours are counted within 1.32 times the cation's usual distance to its three nearest anions, and their means are over the cations. The mean bond length averages each kind of bond's median. The formation energy is from the elements' crystals and molecules, whose runs had their own cutoff and k-meshes, with no correction. The electrons' responses are plain r²SCAN's. ε∞ is from our DFT code, by perturbation theory on a 3×3×3 mesh, with the cells as VASP had relaxed them. The ions' part of κ is VASP's, with Born charges from a finite field at one k-point. The spectrum is VASP's, of independent electrons on a 3×3×3 mesh, with the empty bands raised by HSE06's shift. Tauc's line is fitted where α is 30,000 to 200,000 per cm, and no gap is given where it ends well below the cells' lowest transitions. The index is at 633 nm, from our DFT code's ε∞, with that spectrum's dispersion.", "check_against_measurements": {"summary": "Against measurements on dense films and bulk glasses of oxides and oxynitrides, this method's mean error, and its root-mean-square error in a change, were: density 1% low and 5% (45 cases); Young's modulus 18% low and 21% (29 cases); index 1% high and 3% (34 cases); dielectric constant κ 3% low and 37% (76 cases); Tauc gap 13% low and 23% (31 cases, and 1 with no value). Over amorphous materials of all sorts, they were 1% high and 2% for 50 bond lengths, and 1% high and 13% for 53 coordination numbers. No formation energy or thermal conductivity was compared. Those cases had ε∞ from VASP's finite field at one k-point, so the index and κ with our DFT code's ε∞ haven't been compared with measurements.", "properties": {"density": {"bar": "met", "least_change_taken_as_resolved": "12%"}, "Young's modulus": {"bar": "missed, with an error in a change of 21% (23% among films), against a bar of 11% and 64% for predicting no change", "least_change_taken_as_resolved": "26%"}, "refractive index": {"bar": "missed, with an error in a change of 4.1% among films, against a bar of 3.5% and 19% for predicting no change", "least_change_taken_as_resolved": "7%"}, "dielectric constant κ": {"bar": "missed, with an error in a change of 37% (45% among films), against a bar of 15% and 90% for predicting no change", "least_change_taken_as_resolved": "57%"}, "mean bond length": {"bar": "missed, with an error in a change of 2.7% among films, against a bar of 2% and 22% for predicting no change", "least_change_taken_as_resolved": "4%"}, "mean coordination number": {"bar": "missed, with an error in a change of 13% (15% among films), against a bar of 10% and 69% for predicting no change", "least_change_taken_as_resolved": "17%"}}}, "density_g_per_cm3": {"mean": 5.726, "standard_error": 0.055, "cells": 6}, "youngs_modulus_gpa": {"mean": 126.111, "standard_error": 5.675, "cells": 6}, "refractive_index": {"mean": 2.036, "standard_error": 0.012, "cells": 4}, "static_dielectric_constant": {"mean": 13.431, "standard_error": 0.71, "cells": 4}, "mean_coordination": {"mean": 5.161, "standard_error": 0.059, "cells": 6}, "mean_bond_length_angstrom": {"mean": 2.047, "standard_error": 0.002, "cells": 6}, "formation_energy_ev_per_atom": {"mean": -1.91, "standard_error": 0.006, "cells": 6}, "reuss_lower_bound_on_youngs_modulus_gpa": 117.733, "neighbours": {"Mg": {"O": {"number": 5.333, "median_distance_angstrom": 2.061}}, "O": {"Mg": {"number": 0.814, "median_distance_angstrom": 2.061}, "Sn": {"number": 1.588, "median_distance_angstrom": 2.061}, "Zn": {"number": 1.316, "median_distance_angstrom": 2.022}}, "Sn": {"O": {"number": 5.677, "median_distance_angstrom": 2.061}}, "Zn": {"O": {"number": 4.569, "median_distance_angstrom": 2.022}}}, "notes_on_the_results": {"remarks": ["1 of the 6 melts showed Bragg peaks at first, and ended amorphous only when cooled again, faster.", "HSE06's highest filled and lowest empty levels at Γ, which may be a defect's, lie 2.76, 2.61, 2.40, 2.61 eV apart in the cells. It puts the six levels on each side of the gap 1.21 eV further apart, on average, than r²SCAN does.", "No Tauc gap is given, since the fitted line ends below the cells' lowest transitions.", "The cells' own indices are 2.033, 2.033, 2.068, 2.012, and those cells' mean density is 5.726 g/cm³."]}, "run_times": ["r²SCAN response to a field in our DFT code, 4 runs (100 to 103 atoms): 26 to 31 s each on one H100."]}